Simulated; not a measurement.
{"formula": "CoRh3Ga4", "space_group": "P4/mmm", "property": "magnetic ground state among collinear orders", "method": {"name": "r²SCAN", "program": "dft", "known_error": "On metals of V to Ni other than oxides and halides in our tests, it told rightly whether a magnet has a net moment or is an antiferromagnet in 82 of 96, made strong magnets' net moments 14% too large on average, and gave moments to 13 of 22 that have no magnetic order. Its competing phases and elements may have used any of our builds. Put on one zero, their energies agreed within 0.13 meV per atom in nine of ten, but about one magnetic run in fifty ended in another state."}, "notes": ["The moments are spins alone, and a site's is that within a sphere whose radius is about 0.4 of its atom's shortest bond.", "A label such as Rh1 counts that element's sites, in the structure's order.", "The polarisation is averaged over about 0.1 eV.", "Moments that are too large can reverse the polarisation's sign, as they do in iron.", "r²SCAN puts the magnetic metals Cr, Fe and Co too low in energy beside many of their compounds, so one that has been made can seem unstable, most of all where that element is among its competing phases.", "In our tests r²SCAN made most magnetic metals' net moments too large, a few by over half. A weak moment can be several times too large, and even a large one may not be real."], "caution": "Some of these results are doubtful; see the notes after them.", "structure": {"cell": {"a": 2.969, "c": 11.907}, "sites": [["Co", "1a", 0, 0, 0], ["Rh", "1b", 0, 0, 0.5], ["Rh", "2g", 0, 0, 0.2458], ["Ga", "2h", 0.5, 0.5, 0.114], ["Ga", "2h", 0.5, 0.5, 0.3714]], "relaxed_in": "r²SCAN", "starting_structure": "a calculated one from the Alexandria database"}, "values": {"magnetic_order": "ferromagnetic", "kind_of_order_is_decided_in_this_method": false, "net_moment_μB_per_formula_unit": 1.04, "magnetisation_T": 0.12, "site_moments_μB": {"Co": 1.1, "Rh1": 0.05}, "spin_polarisation_at_fermi_level_percent": 31, "list_of_orders": [{"order": "parallel spins", "energy_meV_per_magnetic_atom": 0}, {"order": "spins opposed in none of the Co–Co pairs at 2.97 Å, none at 4.20 Å and all at 11.91 Å", "energy_meV_per_magnetic_atom": 3.7}, {"order": "spins opposed in half of the Co–Co pairs at 2.97 Å, all at 4.20 Å and none at 11.91 Å", "energy_meV_per_magnetic_atom": 4.8}, {"order": "spins opposed in half of the Co–Co pairs at 2.97 Å, all at 4.20 Å and all at 11.91 Å", "energy_meV_per_magnetic_atom": 8.8}, {"order": "spins opposed in all of the Co–Co pairs at 2.97 Å, none at 4.20 Å and none at 11.91 Å", "energy_meV_per_magnetic_atom": 77}]}, "ground_state": {"method": "r²SCAN", "program": "dft", "energy_above_hull_meV_per_atom": 1}, "notes_on_the_results": {"notes": ["By their coarse meshes of k-points, the list's energies can be several meV off.", "The magnetic order is undecided, since the lowest states are too close to rank with confidence. One of them has opposed spins and no net moment, and the values are for another.", "This is the lowest state found from nine collinear starts. The list's distances and energies, per Co, are from rougher runs with fewer k-points, on the structure relaxed from parallel spins. With the full k-points, and relaxed only where that promised a gain, the best other state lies 2.8 meV per Co higher. The list leaves out further states, from +24 up."]}}